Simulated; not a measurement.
{"formula": "LaNiTeO6", "space_group": "C2", "property": "orbital make-up of the electronic states", "method": {"name": "r²SCAN+U (U = 2.4 eV on Ni), with Löwdin's projections of the states", "program": "our DFT code", "known_error": "In our tests on eleven compounds of Cr to Ni, VASP's U, which acts on other orbitals than our DFT code's, gave the d states 1 to 9 points more of the valence edge, in one made the lowest empty state another band's, and moved the d states' centre up by up to 0.4 eV and the anion's p down by up to 0.6 in the five where those were compared, while another choice of orbitals often changes a share by 10 to 60% of itself."}, "notes": ["Our DFT code projects the states on free atoms' orbitals, made orthogonal by Löwdin's method, and our own script averages over energy, so counts and shares are approximate.", "A shell's centre is the mean energy of the middle 80% of its filled states, over all its element's atoms, and its marks are the means around their 10% and 90% points. Its count includes its share of the bonds, so a formally empty shell has one too.", "What a shell has below the lowest energy that is counted, as in the 2s bands of N, O and F, is left out, so its count can be short.", "Energies are from the valence-band top, and states are counted down to −12 eV, or −17 for Te 5s. A shell may have gaps between its marks, so its centre is a mean and needn't be a level. Weight in a distant band can pull a mark far out, and the centre too.", "The U lowers the filled states of the shell that it acts on and raises the empty ones, so these figures depend on its size.", "The shares of the highest filled and the lowest empty state are means over any states that are degenerate with them. Those within 0.3 eV can differ, since a flatter band nearby can outweigh that state.", "The rest of the states lies in shells that aren't named, such as most elements' outer s, or in no orbital, as between the atoms. Most metals' empty p shells aren't projected on, so their neighbours' counts and shares take in part of that weight.", "The d shell of La is wide enough to take in part of the neighbours' states, so its weight in the filled states can be too high.", "The f shell of La is empty in the free atom, so its count is mixed in from other states, and its weight in the filled states depends much on the projection.", "These states are calculated without spin–orbit coupling, which would split Te 5p.", "The remaining notes are on the crystal's structure and ground state.", "In our tests on oxides, the gap in r²SCAN with a U missed measured ones by 0.5 eV on average, and was about as often too wide as too narrow.", "r²SCAN+U can choose the wrong magnetic order, or give one to a crystal that really has none."], "caution": "The crystal's structure or ground state is in some doubt; see the notes after the results.", "structure": {"cell": {"a": 5.211, "b": 8.67, "c": 5.25, "beta": 91.53}, "sites": [["La", "2a", 0, 0, 0], ["Ni", "2b", 0, 0.6725, 0.5], ["Te", "2b", 0, 0.336, 0.5], ["O", "4c", 0.1257, 0.509, 0.7034], ["O", "4c", 0.1738, 0.1968, 0.7231], ["O", "4c", 0.1887, 0.8226, 0.6947]], "relaxed_in": "r²SCAN+U (U = 2.4 eV on Ni)", "starting_structure": "a calculated one from the Alexandria database"}, "values": {"filled_shells": {"La 5d": {"electrons_per_atom": 1.0, "centre_eV": -3.36, "lower_mark_eV": -6.2, "upper_mark_eV": -1.4}, "La 4f": {"electrons_per_atom": 0.2, "centre_eV": -2.22, "lower_mark_eV": -5.1, "upper_mark_eV": -0.9}, "Ni 3d": {"electrons_per_atom": 8.0, "centre_eV": -3.34, "lower_mark_eV": -5.5, "upper_mark_eV": -1.1}, "Te 5s": {"electrons_per_atom": 0.7, "centre_eV": -9.48, "lower_mark_eV": -10.5, "upper_mark_eV": -8.3}, "Te 5p": {"electrons_per_atom": 1.2, "centre_eV": -5.64, "lower_mark_eV": -6.3, "upper_mark_eV": -3.3}, "O 2p": {"electrons_per_atom": 4.9, "centre_eV": -2.85, "lower_mark_eV": -5.8, "upper_mark_eV": -1.1}}, "shares_within_0.3_eV_of_the_valence_band_top_percent": {"O 2p": 72, "Ni 3d": 22, "La 5d": 2, "La 4f": 1, "the rest": 3}, "shares_within_0.3_eV_of_the_conduction_band_bottom_percent": {"O 2p": 52, "Ni 3d": 40, "La 5d": 2, "La 4f": 1, "Te 5p": 1, "the rest": 4}, "shares_of_the_highest_filled_state_percent": {"O 2p": 76, "Ni 3d": 20, "La 5d": 2, "the rest": 2}, "shares_of_the_lowest_empty_state_percent": {"O 2p": 48, "Ni 3d": 41, "La 5d": 3, "Te 5p": 1, "La 4f": 1, "the rest": 5}, "other_spins_edge_below_the_valence_band_top_eV": 0.66, "other_spins_edge_above_the_conduction_band_bottom_eV": 1.62, "top_and_bottom_have_opposite_spins": false}, "ground_state": {"method": "r²SCAN+U", "program": "our DFT code", "energy_above_hull_meV_per_atom": 0, "magnetic_order": "ferromagnetic", "kind_of_order_is_decided_in_this_method": false}, "notes_on_the_results": {"notes": ["The remaining notes are on the crystal's structure and ground state.", "The magnetic order is undecided, since the lowest states are too close to rank with confidence.", "The gap depends on the order: in r²SCAN+U and on the same k-points, another state, with opposed spins and no net moment, has a gap that is 0.11 eV wider.", "The electrons with a U may settle in several states, and this is the lowest that a search found in this cell."]}, "run_times": {"this_property": ["Our DFT code, r²SCAN+U single point with density of states (9 atoms, 294 k-points, 1,859-point k-mesh for the density of states, spin-polarised): 1.7 min on 16 vCPUs (AMD EPYC)."]}}